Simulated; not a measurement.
{"formula": "Mg4TeSe2S", "space_group": "P-4m2", "property": "point defect", "of": {"defect": "N on Se's site"}, "method": {"name": "HSE06 supercell at one k-point, with the atoms held where r²SCAN+rVV10 left them after a search in PBEsol, and corrected for its size", "program": "VASP 6.6.1, with our DFT code for the band gap and the permittivities, and pydefect 0.10.1 for the correction", "known_error": "Only two deep acceptors' levels were checked, which were 0.06 and 0.13 eV deeper than measured; it binds localised holes less deeply than our study in r²SCAN, by up to 2 eV in the widest gaps."}, "notes": ["Charges from +1 to −1 were calculated, in a supercell of 48 atoms whose images lie 9.5 Å apart. There, at one mean-value k-point, away from Γ, VASP relaxed eight defect structures with PBEsol, and then, with r²SCAN+rVV10, the best at each charge that the defect held. A relaxation stops, often at its first step in the second functional, once it is predicted to gain under 4 meV more in the first or 8 meV in the second, and that gain is counted. One that runs out of steps may have up to 50 meV left. The size correction (after Kumagai and Oba) uses a static permittivity of 6.8 to 6.9 by axis.", "Only the nearest neighbours are listed, so longer bonds may be left out.", "The remaining notes are on the crystal's structure and ground state.", "The gap in r²SCAN+rVV10 is typically 20 to 30% too narrow, by our tests."], "caution": "Some of these results are doubtful; see the notes after them.", "structure": {"cell": {"a": 4.259, "c": 11.794}, "sites": [["Mg", "2g", 0, 0.5, 0.1467], ["Mg", "2g", 0, 0.5, 0.6077], ["Te", "1a", 0, 0, 0], ["Se", "2f", 0.5, 0.5, 0.2702], ["S", "1d", 0, 0, 0.5]], "relaxed_in": "r²SCAN+rVV10", "starting_structure": "a calculated one, made by putting other elements into a structure from the Materials Project or the Crystallography Open Database and relaxing it with the learned potential PET-OMat"}, "values": {"host_band_gap_eV": 2.86, "stable_charges": [0, -1], "further_charges_may_be_stable": true, "transition_levels": [{"charges": "0/-1", "above_valence_band_eV": null, "below_conduction_band_eV": null}]}, "ground_state": {"method": "r²SCAN+rVV10", "program": "our DFT code", "energy_above_hull_meV_per_atom": 48, "magnetic_order": "none"}, "notes_on_the_results": {"notes": ["VASP then ran HSE06 on three of the defect's structures and on the perfect cell, with the atoms held. Those are the states that were stable in r²SCAN or might become so, and the hybrid hasn't tested any other charge. The valence-band top is the perfect cell's highest level, moved by r²SCAN's step from its k-point to the true top, and the gap of 2.9 eV is HSE06's by our DFT code. These values leave out spin–orbit coupling, which narrows the ground state's gap by 0.05 eV.", "As the Fermi level rises through the gap, the defect's charge goes from 0 to −1. (0/−1) isn't settled: at a charge of 0, the study in r²SCAN, with self-interaction taken out, traps its hole, and the hybrid binds it less than that study does, and by under 0.6 eV if at all, on a structure from that study. It isn't known whether the defect can turn positive.", "Counting from the valence-band top, the study from r²SCAN+rVV10's energies, in the same gap, has (0/−1) at 0.86 eV. That study's energy at a charge of 0 isn't plain r²SCAN's, whose self-interaction tends to spread a carrier. The trapped hole's energy is taken from its orbital, as calculated in the same structure without that carrier.", "At a charge of −1, it has 4 Mg at 2.03 Å, where Se had 4 Mg at 2.58 Å.", "With self-interaction taken out, the study in r²SCAN traps a hole 0.86 eV from the valence-band top, at a charge of 0. Methods can differ by half an eV or more on such a carrier, even on one structure.", "These further numbers aren't settled. A state at a charge of 0 isn't counted, since a carrier is bound less than in r²SCAN with its self-interaction taken out. If it is counted, then by HSE06's own states, at 0 and −1, (0/−1) lies 0.53 eV above the valence-band top. At a charge of 0 another structure lies 0.02 eV lower, but there a carrier has a wide orbital, which in so small a cell gains too much by exchange with itself.", "No starting structure put a second hole into the first one's distortion, so a state with two may lie lower than any here, which would deepen its level or add one.", "HSE06 often makes so wide a gap too narrow, by a few tenths of an eV or, in the widest, by over 2 eV, so levels may lie further from one edge or both than is given, and one just inside the true gap may be missed."]}, "run_times": {"this_property": ["Our DFT code, r²SCAN single point, 2 runs (8 atoms): 8 s (50 k-points) and 14 s (196 k-points) on 4 vCPUs (AMD EPYC).", "Our DFT code, r²SCAN single point with band energies, 2 runs (8 atoms, 50 k-points): 8 s (bands at 11 k-points) and 14 s (bands at 41 k-points) on 4 vCPUs (AMD EPYC).", "Our DFT code, HSE06 single point with band energies (8 atoms, 50 k-points, bands at 3 k-points): 52 s on 16 vCPUs (AMD EPYC).", "Our DFT code, r²SCAN single point with band energies (8 atoms, 147 k-points, bands at 4 k-points): 11 s on 4 vCPUs (AMD EPYC).", "Our DFT code, r²SCAN DFPT Γ-point phonons, permittivity and Born charges with their ground state (8 atoms, 100 k-points, further k-points of its own for the field's response): 35 s on 16 vCPUs (AMD EPYC).", "pydefect, finite-size charge corrections, 13 runs: 2 to 3 s each on 4 vCPUs, summing to 32 s.", "Its runs, timed or not, include those on the perfect crystal, and the semilocal search for the defect's structures."]}}